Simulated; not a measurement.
{"formula": "SrNiSn3", "space_group": "I4mm", "property": "orbital make-up of the electronic states", "method": {"name": "r²SCAN, with Löwdin's projections of the states", "program": "our DFT code", "known_error": "In our tests on 61 crystals, our DFT code and VASP agreed within 0.05 eV on a centre and 1 point on a share nine times in ten, but another choice of orbitals often changes a share by 10 to 60% of itself, and typically moves a centre by 0.1 eV, or by 0.3 for an early metal's d and 0.7 for a metal's p."}, "notes": ["Our DFT code projects the states on free atoms' orbitals, made orthogonal by Löwdin's method, and our own script averages over energy, so counts and shares are approximate.", "A shell's centre is the mean energy of the middle 80% of its filled states, over all its element's atoms, and its marks are the means around their 10% and 90% points. Its count includes its share of the bonds, so a formally empty shell has one too.", "Energies are from the Fermi level, and states are counted down to −12 eV, or −17 for Sn 5s and Sn 5p. A shell may have gaps between its marks, so its centre is a mean and needn't be a level. Weight in a distant band can pull a mark far out, and the centre too.", "Densities of states are of both spins, and are converged to about 5%, except beside narrow peaks and in dips. Those at the Fermi level are averaged over about 0.1 eV, so beside a steep edge they take in its tail.", "The rest of the states lies in shells that aren't named, such as most elements' outer s, or in no orbital, as between the atoms. Most metals' empty p shells aren't projected on, so their neighbours' counts and shares take in part of that weight.", "The empty d shell of Sr is projected on for the shares, and not for the counts.", "The d shell of Sr is wide enough to take in part of the neighbours' states, so its weight at the Fermi level can be too high.", "These states are calculated without spin–orbit coupling, which would split Sn 5p."], "values": {"filled_shells": {"Ni 3d": {"electrons_per_atom": 9.0, "centre_eV": -2.03, "lower_mark_eV": -3.1, "upper_mark_eV": -1.1}, "Sn 5s": {"electrons_per_atom": 1.6, "centre_eV": -7.35, "lower_mark_eV": -10.1, "upper_mark_eV": -2.7}, "Sn 5p": {"electrons_per_atom": 2.9, "centre_eV": -3.03, "lower_mark_eV": -7.3, "upper_mark_eV": -0.8}}, "states_at_the_fermi_level_per_eV_per_atom": 0.34, "mean_states_per_eV_per_atom_in_ranges_from_the_fermi_level": {"−1.5 to 0 eV": 0.57, "−0.3 to 0 eV": 0.33, "0 to 0.3 eV": 0.34, "0 to 1.5 eV": 0.42}, "shares_at_the_fermi_level_percent": {"Sn 5p": 53, "Ni 3d": 21, "Sr 4d": 10, "Sn 5s": 10, "the rest": 6}, "states_at_the_fermi_level_per_eV_per_atom_of_its_element": {"Sr 4d": 0.18, "Ni 3d": 0.37, "Sn 5s": 0.054, "Sn 5p": 0.3}}, "structure": {"cell": {"a": 4.74, "c": 10.917}, "sites": [["Sr", "2a", 0, 0, 0], ["Ni", "2a", 0, 0, 0.3406], ["Sn", "2a", 0, 0, 0.5687], ["Sn", "4b", 0, 0.5, 0.2497]], "relaxed_in": "r²SCAN", "starting_structure": "a measured one from the Crystallography Open Database"}, "ground_state": {"method": "r²SCAN", "program": "our DFT code", "energy_above_hull_meV_per_atom": 7, "magnetic_order": "none"}, "notes_on_the_results": {"notes": ["Within 1.5 eV of the Fermi level the density of states, per eV and atom and averaged over about 0.1 eV, is highest (1.05) at the lower end of that range. Within 1.5 eV of the Fermi level it is lowest (0.22) at +0.65 eV."]}, "run_times": {"this_property": ["Our DFT code, r²SCAN single point with density of states, 2 runs (5 atoms, 8×8×8 k-mesh, 15×15×15 k-mesh for the density of states): 41 to 64 s each on 4 vCPUs.", "Of these, the runs added for the analysis of the shells used 4.3 vCPU-minutes.", "Of these, the runs added for the analysis of the Fermi level used 2.7 vCPU-minutes."]}}